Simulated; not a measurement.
{"formula": "Sr5In4", "space_group": "C2/m", "property": "electric field gradients and quadrupole couplings", "method": {"name": "r²SCAN", "program": "dft", "known_error": "In our tests on 74 crystals, 83 quadrupole couplings of various elements lay typically 10% from the measured ones, and within 25% four times in five, though small ones can be far off."}, "notes": ["The gradients are for atoms at rest. Vzz is the tensor's principal value of largest size. A coupling is the size of eQVzz/h, for the isotope's tabulated quadrupole moment Q (Stone, IAEA, INDC(NDS)-0833, 2021). A site's number counts its element's sites in the structure's order.", "Spin–orbit coupling is left out, which can move the gradients at and beside In. In our tests it moved some heavy elements' by next to nothing, and Bi's in Bi₂Se₃ by over half."], "caution": "Some of these results are doubtful; see the notes after them.", "structure": {"cell": {"a": 11.989, "b": 5.211, "c": 11.819, "beta": 113.89}, "sites": [["Sr", "2a", 0, 0, 0], ["Sr", "4i", 0.1036, 0, 0.3981], ["Sr", "4i", 0.2493, 0, 0.8284], ["In", "4i", 0.3884, 0, 0.3819], ["In", "4i", 0.4435, 0, 0.1649]], "relaxed_in": "r²SCAN", "starting_structure": "a calculated one from the Alexandria database"}, "values": {"sites": {"Sr1": {"Vzz_1e21_V_per_m2": 10.9, "asymmetry": 0.37, "isotope": "87Sr", "quadrupole_coupling_size_MHz": 80.2, "highest_NQR_line_MHz": 13.2}, "Sr2": {"Vzz_1e21_V_per_m2": -1.23, "asymmetry": 0.21, "isotope": "87Sr", "quadrupole_coupling_size_MHz": 9.06, "highest_NQR_line_MHz": 1.5}, "Sr3": {"Vzz_1e21_V_per_m2": -1.04, "asymmetry": 0.57, "isotope": "87Sr", "quadrupole_coupling_size_MHz": 7.7, "highest_NQR_line_MHz": 1.25}, "In1": {"Vzz_1e21_V_per_m2": 8.5, "asymmetry": 0.65, "Vzz_axis": "at 86° to its shortest bond (to In)", "isotope": "115In", "quadrupole_coupling_size_MHz": 159, "highest_NQR_line_MHz": 25.5}, "In2": {"Vzz_1e21_V_per_m2": 9.42, "asymmetry": 0.57, "Vzz_axis": "at 86° to its shortest bond (to In)", "isotope": "115In", "quadrupole_coupling_size_MHz": 176, "highest_NQR_line_MHz": 28.5}}}, "ground_state": {"method": "r²SCAN", "program": "dft", "energy_above_hull_meV_per_atom": 35, "magnetic_order": "none"}, "notes_on_the_results": {"notes": ["By Löwdin's projections, In1's p orbital along the axis of Vzz holds 0.73 electrons, and the two across it 0.85 each on average; In2's p orbital along the axis of Vzz holds 0.78 electrons, and the two across it 0.84 each on average. These counts move charge from anions to cations, so they compare only between sites with like neighbours, and to about 0.03 electron. In our tests an imbalance of under 0.2 electron followed the gradient poorly.", "At Sr1, Sr2 and Sr3, a coarser mesh of k-points may change the gradient by up to a quarter, or by 0.04 × 10²¹ V/m² where it is small."]}, "run_times": {"this_property": ["r²SCAN single point with electric field gradients, 2 runs (9 atoms): 20 s (576 k-points) and 42 s (1,512 k-points) on 16 vCPUs (AMD EPYC).", "r²SCAN single point (9 atoms, 288 k-points): 17 s on 16 vCPUs (AMD EPYC).", "Together these used 21 vCPU-minutes."]}}